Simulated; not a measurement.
{"formula": "AcO(OH)", "space_group": "P2_1", "property": "spin–orbit splittings at the band edges", "method": {"name": "r²SCAN with spin–orbit coupling", "program": "dft", "known_error": "In our tests on 11 semiconductors with no atom heavier than tellurium, r²SCAN's split-off energies were typically 5% under the measured ones (in Carrier and Wei, arXiv:cond-mat/0403409), while its gaps are usually too narrow, and its spin splittings have had only one test against measurement (Sakano et al., arXiv:1205.3005)."}, "notes": ["The bands, and so the gap, were made self-consistent with spin–orbit coupling, with no atom moved.", "Coordinates of k are in the reciprocal axes of the conventional cell.", "The remaining notes are on the crystal's structure and ground state.", "The gap in r²SCAN is typically 20 to 30% too narrow, by our tests."], "structure": {"cell": {"a": 4.465, "b": 4.096, "c": 6.643, "beta": 104.66}, "sites": [["Ac", "2a", 0.178, 0, 0.3028], ["O", "2a", 0.2538, 0.4987, 0.5252], ["O", "2a", 0.2783, 0.4809, 0.0477], ["H", "2a", 0.4543, 0.6075, 0.0309]], "relaxed_in": "r²SCAN", "starting_structure": "a guess, made by putting other elements into another crystal's structure, and relaxing or resizing it with learned potentials"}, "values": {"r²SCAN_gap_without_the_coupling_eV": 4.04, "r²SCAN_gap_with_the_coupling_eV": 3.98, "valence_top_at": "near k = (0.24, 0.37, 0.3)", "conduction_bottom_at": "Γ", "valence_spin_splitting_meV": 25, "conduction_spin_splitting_meV": 0, "conduction_spin_splitting_coefficient_α_eV_Å": "under 0.05"}, "ground_state": {"method": "r²SCAN", "program": "dft", "energy_above_hull_meV_per_atom": 0, "magnetic_order": "none"}, "notes_on_the_results": {"notes": ["Without the coupling, neither edge is a threefold level that lies clear of the other bands, so no split-off energy is given.", "Spins at the valence edge: the band's two branches lie 25 meV apart. The edge is a valley away from the k-points at which time reversal makes them meet, so it has no linear coefficient. Of such points the band comes nearest to the edge at the zone-boundary point k = (0, 0, 0.5), 45 meV lower, near which its branches part by 2αk, with α of 0.06 eV Å roughly along [1 0 0], under 0.05 along [0 1 0], and next to nothing at right angles to both.", "Spins at the conduction edge: the band's two branches lie within 1 meV of each other. Near Γ they have no splitting that is linear in k, or one with a coefficient under 0.05 eV Å. The fit gives about 0.022, which is too small to be resolved here."]}, "run_times": {"this_property": ["r²SCAN+SOC single point with band energies (8 atoms, 80 k-points, with a search for the band edges over many further k-points): 1.7 min on 16 vCPUs (Intel Xeon)."]}}